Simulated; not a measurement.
{"case": "Be in place of Ge or Si at the interface of Ge on Si(110)", "method": "The results below are calculated by density functional theory, and not measured. Each follows the name of its functional. The learned potential PET-MAD relaxed 187 starting structures. From its lowest and displacements of the best, r²SCAN in our DFT code (PAW, 500 eV, Gaussian smearing of 0.1 eV) relaxed 22 to 0.02 eV/Å on a shifted 3×3 k-mesh, and gave the listed sites' values on 9×6. The cell keeps the clean superlattice's size. HSE06, also in our DFT code, ran on the whole cell at r²SCAN's structures. Its value is its difference from r²SCAN on 3×3, added to r²SCAN's. Taking that on 2×2 instead moves the energies and shifts that are given by up to 0.01 eV. For 1 of HSE06's sites our DFT code warned that a state with a gap or unpaired electrons might lie lower, which wasn't pursued. Band edges are the bulk crystal's in the same functional, placed in the cell by the potential at its atoms. For the lower density, only each region's lowest site, and any undistorted rival of a distorted one, were relaxed again by r²SCAN in a wider cell, with spin where they had it and values on 4×4. The meshes leave a change of under about 0.03 eV between the densities unresolved. A site has spin only where a moment is given. Nothing has spin–orbit coupling.", "check_against_measurements": "Eight partition energies, of B, P and As between Si or Ge and SiGe and of Be and Zn at junctions on GaAs and InP, were compared with values worked out from measured concentrations, after scaling to the measured alloy where that differed. r²SCAN had the preferred side right in all eight and missed them by 0.05 eV (root mean square), and HSE06 by 0.07 eV, against 0.12 eV for guessing no preference. Arsenic was tested only against Ge, and the values on Si are means over two ordered alloys, of which that with 25% Ge gave P no preference. No measurement tested the segregation energies to the interface itself, the shifts, the offsets, any interstitial, any other dopant or host, or any other sort of junction.", "numerical_checks": "In 13 cases at such junctions, r²SCAN single points in VASP came within 0.02 eV of our DFT code's for one segregation energy each and any shift, and a finer k-mesh moved those by up to 0.02 eV. A longer search found no lower site for that energy. In eight more, with Li, Na, Cu, Br, Tl, Pb, Sc and Cd, r²SCAN in VASP came within 0.03 eV.", "limits": "This is one ordered interface at 0 K, with one dopant atom in each cell. It has no steps, dislocations, vacancies, clusters or second phases, which can dominate a real sample, and nothing tests whether so much of the dopant would dissolve.", "interface": "Calculated figures here are r²SCAN's, unless another method is named. The cell is a coherent (110) superlattice of 27 Å of Si and 29 Å of Ge, in the diamond structure, at r²SCAN's lattice constant of Si (a = 5.444 Å). The Ge is compressed by 4.1% in the plane. In r²SCAN the clean cell has a gap of only 0.04 eV on a k-mesh through Γ, so a small shift of the bands can move charge between the layers. The strained Ge's own valence and conduction bands overlap slightly in r²SCAN. The atoms and the period were relaxed in r²SCAN from the ideal lattice's sites. No intermixed or stepped interface was tried, and there are no dislocations.", "definitions": "The segregation energy is that of the cell with Be on the lowest site found at the interface, less that with it on the lowest found in one side's interior, both in place of Ge or Si. It is negative where the dopant prefers the interface, which reaches from about 5.0 Å under the boundary to 4.1 Å over it. The boundary is the height at which Si, below, meets Ge. The energies in sites count from that lowest site at the interface. Every cell is neutral and has one dopant, so in an interior too the dopants form a sheet. Its carriers can pass to the other side, 1 to 2 nm away, so that reference isn't a bulk crystal's at a set Fermi level. The shift is the rise that the dopant gives to the bands of Ge against those of Si, from the electrostatic potential at each side's deep atoms, followed along its slope to the boundary. Only one of the cell's two interfaces is doped. An offset is the edge of Ge less that of Si. Be was also tried as an interstitial, with DFT only where the potential put that near the lowest. Sites that replace different atoms are compared at the chemical potentials that the crystals Si and Ge set.", "dopant_density_in_1e14_per_cm2": 1.59, "segregation_energy_eV": {"from the interior of Si": {"r2SCAN": -1.14, "HSE06": -1.21}, "from the interior of Ge": {"r2SCAN": 0.17, "HSE06": 0.17}}, "band_offset_shift_eV": {"r2SCAN": null, "HSE06": null}, "lowest_site_at_the_interface": {"relaxed_in": "r2SCAN", "place": "the second atomic layer of Ge", "sort": "in place of Ge", "height_over_the_boundary_A": 3.1, "neighbours": "4 Ge at 2.21 to 2.23 Å", "replaces_atom": 91}, "partition_energy_eV": {"inside Ge less inside Si": {"r2SCAN": -1.31, "HSE06": -1.38}}, "band_offsets_eV": {"r2SCAN": {"clean": {"valence": 0.85, "conduction": 0.02}}, "HSE06": {"clean": {"valence": 0.9, "conduction": -0.02}}}, "at_a_lower_density_in_r2SCAN": {"dopant_density_in_1e14_per_cm2": 0.8, "segregation_energy_eV": {"from the interior of Si": -1.21, "from the interior of Ge": 0.16}, "band_offset_shift_eV": null, "neighbours_at_the_interface": "4 Ge at 2.19 to 2.22 Å"}, "sites": [{"relaxed_in": "r2SCAN", "place": "the interior of Si", "sort": "in place of Si", "height_over_the_boundary_A": -14.5, "neighbours": "4 Si at 2.21 to 2.27 Å", "replaces_atom": 37, "counts_as_the_interface": false, "energy_eV": {"r2SCAN": 1.14, "HSE06": 1.21}}, {"relaxed_in": "r2SCAN", "place": "the fifth atomic layer of Si", "sort": "in place of Si", "height_over_the_boundary_A": -8.6, "neighbours": "4 Si at 2.21 to 2.27 Å", "replaces_atom": 55, "counts_as_the_interface": false, "energy_eV": {"r2SCAN": 1.12}}, {"relaxed_in": "r2SCAN", "place": "the third atomic layer of Si", "sort": "in place of Si", "height_over_the_boundary_A": -4.8, "neighbours": "4 Si at 2.21 to 2.25 Å", "replaces_atom": 67, "counts_as_the_interface": true, "energy_eV": {"r2SCAN": 1.02}, "band_offset_shift_eV": {"r2SCAN": null}}, {"relaxed_in": "r2SCAN", "place": "the first atomic layer of Si", "sort": "in place of Si", "height_over_the_boundary_A": -1.0, "neighbours": "3 Si at 2.21 to 2.24 Å and 1 Ge at 2.21 Å", "replaces_atom": 79, "counts_as_the_interface": true, "energy_eV": {"r2SCAN": 0.62}, "band_offset_shift_eV": {"r2SCAN": null}}, {"relaxed_in": "r2SCAN", "place": "the first atomic layer of Ge", "sort": "in place of Ge", "height_over_the_boundary_A": 1.0, "neighbours": "3 Ge at 2.21 to 2.24 Å and 1 Si at 2.22 Å", "replaces_atom": 85, "counts_as_the_interface": true, "energy_eV": {"r2SCAN": 0.26}, "band_offset_shift_eV": {"r2SCAN": null}}, {"relaxed_in": "r2SCAN", "place": "the second atomic layer of Ge", "sort": "in place of Ge", "height_over_the_boundary_A": 3.1, "neighbours": "4 Ge at 2.21 to 2.23 Å", "replaces_atom": 91, "counts_as_the_interface": true, "energy_eV": {"r2SCAN": 0.0, "HSE06": 0.0}, "band_offset_shift_eV": {"r2SCAN": null, "HSE06": null}}, {"relaxed_in": "r2SCAN", "place": "the interior of Ge", "sort": "in place of Ge", "height_over_the_boundary_A": 13.3, "neighbours": "4 Ge at 2.20 to 2.22 Å", "replaces_atom": 121, "counts_as_the_interface": false, "energy_eV": {"r2SCAN": -0.17, "HSE06": -0.17}}], "change_in_an_electrons_potential_energy": {"about": "In r²SCAN, with the dopant on that lowest site: the median over the other atoms in slices of 4 Å, against the deep atoms of Si.", "height_over_the_boundary_A": [-25, -21, -17, -13, -10, -6, -2, 2, 6, 10, 14, 18, 23, 27], "eV": [-0.19, -0.13, -0.07, 0.0, 0.07, 0.15, 0.25, 0.3, 0.14, -0.09, -0.2, -0.25, -0.26, -0.24]}, "why_null": ["For r²SCAN's shift, HSE06's shift, the lower density's shift and a shift in sites: the doped cell has a partly filled band or bent bands, so that the shift depends on where it's read."], "structures": {"about": "Cartesian positions in Å, both relaxed in r²SCAN. The doped one has the lowest site at the interface, and began from PET-MAD's relaxed structure. Atoms count from 1.", "cell": [[6.668, 0.0, 0.0], [0.0, 9.4299, 0.0], [0.0, 0.0, 55.6069]], "boundary_z": 26.69, "clean": ["Si -0.008 0.008 0.714", "Si 2.214 3.151 0.714", "Si 4.436 6.295 0.714", "Si 4.455 8.639 0.714", "Si 0.010 2.352 0.714", "Si 2.232 5.495 0.714", "Si 1.113 8.643 2.623", "Si 3.336 2.357 2.623", "Si 5.559 5.500 2.623", "Si 3.331 0.003 2.623", "Si 5.554 3.147 2.623", "Si 1.109 6.290 2.623", "Si 4.445 8.645 4.545", "Si -0.001 2.358 4.545", "Si 2.222 5.502 4.545", "Si -0.001 0.001 4.545", "Si 2.222 3.145 4.545", "Si 4.444 6.288 4.545", "Si 3.334 0.001 6.469", "Si 5.557 3.144 6.469", "Si 1.111 6.287 6.470", "Si 1.111 8.645 6.469", "Si 3.333 2.359 6.469", "Si 5.556 5.502 6.469", "Si -0.001 0.000 8.394", "Si 2.222 3.144 8.394", "Si 4.445 6.287 8.394", "Si 4.444 8.645 8.394", "Si -0.001 2.358 8.394", "Si 2.222 5.501 8.394", "Si 1.110 8.644 10.318", "Si 3.333 2.358 10.318", "Si 5.556 5.501 10.318", "Si 3.333 0.000 10.319", "Si 5.556 3.143 10.319", "Si 1.111 6.287 10.319", "Si 4.444 8.644 12.243", "Si -0.001 2.357 12.243", "Si 2.222 5.501 12.243", "Si 0.000 0.000 12.243", "Si 2.223 3.144 12.243", "Si 4.445 6.287 12.243", "Si 3.333 0.000 14.168", "Si 5.556 3.143 14.168", "Si 1.110 6.286 14.168", "Si 1.110 8.644 14.168", "Si 3.332 2.357 14.168", "Si 5.555 5.501 14.168", "Si -0.001 0.000 16.092", "Si 2.222 3.143 16.092", "Si 4.445 6.287 16.092", "Si 4.444 8.644 16.092", "Si -0.001 2.357 16.092", "Si 2.222 5.501 16.092", "Si 1.110 8.644 18.017", "Si 3.333 2.357 18.017", "Si 5.555 5.500 18.017", "Si 3.333 0.000 18.017", "Si 5.556 3.143 18.016", "Si 1.111 6.286 18.017", "Si 4.444 8.644 19.941", "Si -0.001 2.357 19.941", "Si 2.221 5.500 19.941", "Si -0.001 -0.001 19.941", "Si 2.222 3.143 19.941", "Si 4.444 6.286 19.941", "Si 3.334 0.000 21.865", "Si 5.556 3.143 21.866", "Si 1.110 6.287 21.866", "Si 1.111 8.644 21.865", "Si 3.334 2.357 21.865", "Si 5.556 5.500 21.865", "Si -0.004 0.001 23.787", "Si 2.219 3.144 23.787", "Si 4.442 6.288 23.787", "Si 4.447 8.641 23.787", "Si 0.001 2.354 23.787", "Si 2.224 5.498 23.788", "Si 1.119 8.637 25.697", "Si 3.342 2.350 25.696", "Si 5.565 5.492 25.696", "Si 3.324 0.006 25.696", "Si 5.546 3.148 25.696", "Si 1.101 6.293 25.696", "Ge 4.414 8.664 27.679", "Ge -0.031 2.378 27.678", "Ge 2.192 5.520 27.678", "Ge 0.029 -0.022 27.678", "Ge 2.251 3.121 27.678", "Ge 4.474 6.265 27.678", "Ge 3.356 -0.017 29.737", "Ge 5.579 3.126 29.737", "Ge 1.133 6.270 29.737", "Ge 1.086 8.660 29.737", "Ge 3.309 2.374 29.737", "Ge 5.531 5.516 29.737", "Ge 0.020 -0.015 31.788", "Ge 2.242 3.128 31.788", "Ge 4.465 6.271 31.787", "Ge 4.422 8.659 31.788", "Ge -0.024 2.372 31.788", "Ge 2.199 5.515 31.788", "Ge 1.089 8.659 33.836", "Ge 3.311 2.373 33.836", "Ge 5.534 5.515 33.836", "Ge 3.354 -0.014 33.837", "Ge 5.576 3.128 33.837", "Ge 1.131 6.272 33.836", "Ge 4.422 8.659 35.885", "Ge -0.023 2.372 35.886", "Ge 2.199 5.515 35.885", "Ge 0.019 -0.015 35.885", "Ge 2.242 3.128 35.885", "Ge 4.465 6.272 35.885", "Ge 3.354 -0.015 37.935", "Ge 5.577 3.128 37.935", "Ge 1.131 6.272 37.934", "Ge 1.089 8.659 37.934", "Ge 3.311 2.372 37.935", "Ge 5.533 5.516 37.934", "Ge 0.020 -0.015 39.984", "Ge 2.243 3.128 39.984", "Ge 4.465 6.272 39.984", "Ge 4.423 8.659 39.984", "Ge -0.023 2.372 39.984", "Ge 2.199 5.515 39.984", "Ge 1.089 8.659 42.033", "Ge 3.311 2.372 42.033", "Ge 5.534 5.515 42.033", "Ge 3.354 -0.015 42.033", "Ge 5.577 3.128 42.033", "Ge 1.131 6.272 42.033", "Ge 4.423 8.659 44.082", "Ge -0.022 2.372 44.082", "Ge 2.200 5.516 44.082", "Ge 0.021 -0.015 44.083", "Ge 2.243 3.128 44.082", "Ge 4.466 6.272 44.082", "Ge 3.355 -0.015 46.131", "Ge 5.578 3.128 46.132", "Ge 1.132 6.272 46.132", "Ge 1.090 8.659 46.132", "Ge 3.312 2.372 46.131", "Ge 5.534 5.515 46.131", "Ge 0.022 -0.014 48.181", "Ge 2.244 3.128 48.180", "Ge 4.466 6.272 48.180", "Ge 4.424 8.659 48.180", "Ge -0.021 2.373 48.180", "Ge 2.201 5.516 48.180", "Ge 1.091 8.659 50.229", "Ge 3.313 2.373 50.229", "Ge 5.535 5.516 50.229", "Ge 3.356 -0.015 50.229", "Ge 5.579 3.128 50.229", "Ge 1.133 6.271 50.229", "Ge 4.422 8.661 52.279", "Ge -0.023 2.374 52.279", "Ge 2.199 5.518 52.279", "Ge 0.024 -0.016 52.279", "Ge 2.247 3.127 52.279", "Ge 4.469 6.270 52.279", "Ge 3.365 -0.020 54.339", "Ge 5.587 3.122 54.339", "Ge 1.142 6.266 54.339", "Ge 1.082 8.665 54.339", "Ge 3.305 2.379 54.339", "Ge 5.527 5.522 54.339"], "doped": ["Si -0.042 0.042 0.661", "Si 2.180 3.186 0.661", "Si 4.403 6.329 0.661", "Si 4.422 8.673 0.661", "Si -0.024 2.386 0.661", "Si 2.199 5.530 0.661", "Si 1.080 8.678 2.571", "Si 3.303 2.391 2.571", "Si 5.526 5.534 2.571", "Si 3.298 0.037 2.571", "Si 5.521 3.181 2.571", "Si 1.076 6.324 2.571", "Si 4.412 8.679 4.494", "Si -0.033 2.393 4.494", "Si 2.189 5.536 4.494", "Si -0.034 0.036 4.494", "Si 2.189 3.179 4.494", "Si 4.412 6.322 4.494", "Si 3.300 0.036 6.419", "Si 5.523 3.179 6.419", "Si 1.078 6.322 6.419", "Si 1.077 8.680 6.419", "Si 3.300 2.393 6.419", "Si 5.523 5.536 6.419", "Si -0.034 0.035 8.345", "Si 2.189 3.179 8.345", "Si 4.412 6.322 8.345", "Si 4.411 8.680 8.345", "Si -0.034 2.393 8.345", "Si 2.188 5.536 8.345", "Si 1.077 8.680 10.271", "Si 3.299 2.393 10.271", "Si 5.522 5.536 10.270", "Si 3.300 0.035 10.271", "Si 5.523 3.179 10.271", "Si 1.077 6.322 10.270", "Si 4.410 8.680 12.196", "Si -0.035 2.393 12.196", "Si 2.188 5.536 12.196", "Si -0.034 0.035 12.196", "Si 2.188 3.179 12.196", "Si 4.411 6.322 12.196", "Si 3.300 0.035 14.122", "Si 5.522 3.179 14.122", "Si 1.077 6.322 14.122", "Si 1.076 8.680 14.122", "Si 3.299 2.393 14.122", "Si 5.521 5.536 14.122", "Si -0.034 0.036 16.048", "Si 2.188 3.179 16.048", "Si 4.411 6.322 16.047", "Si 4.410 8.680 16.048", "Si -0.035 2.393 16.048", "Si 2.187 5.536 16.048", "Si 1.076 8.680 17.974", "Si 3.298 2.393 17.973", "Si 5.521 5.536 17.973", "Si 3.300 0.035 17.975", "Si 5.522 3.179 17.973", "Si 1.076 6.322 17.973", "Si 4.410 8.680 19.901", "Si -0.035 2.393 19.899", "Si 2.187 5.537 19.899", "Si -0.035 0.036 19.900", "Si 2.188 3.179 19.899", "Si 4.410 6.323 19.898", "Si 3.299 0.036 21.828", "Si 5.520 3.179 21.824", "Si 1.075 6.324 21.824", "Si 1.077 8.681 21.826", "Si 3.298 2.392 21.824", "Si 5.522 5.536 21.823", "Si -0.039 0.036 23.750", "Si 2.183 3.181 23.746", "Si 4.407 6.328 23.743", "Si 4.412 8.680 23.753", "Si -0.033 2.391 23.747", "Si 2.192 5.533 23.745", "Si 1.089 8.682 25.663", "Si 3.304 2.376 25.654", "Si 5.530 5.535 25.654", "Si 3.310 0.027 25.682", "Si 5.506 3.188 25.655", "Si 1.068 6.333 25.653", "Ge 4.279 8.778 27.767", "Ge -0.060 2.395 27.626", "Ge 2.165 5.552 27.636", "Ge -0.037 -0.024 27.654", "Ge 2.240 3.138 27.661", "Ge 4.440 6.364 27.618", "Be 3.347 -0.002 29.670", "Ge 5.506 3.148 29.667", "Ge 1.098 6.359 29.668", "Ge 1.209 8.782 29.660", "Ge 3.269 2.211 29.665", "Ge 5.482 5.565 29.667", "Ge -0.037 -0.020 31.667", "Ge 2.236 3.142 31.667", "Ge 4.435 6.368 31.710", "Ge 4.292 8.773 31.561", "Ge -0.050 2.390 31.699", "Ge 2.175 5.546 31.692", "Ge 1.059 8.713 33.729", "Ge 3.267 2.396 33.743", "Ge 5.498 5.559 33.745", "Ge 3.359 -0.006 33.713", "Ge 5.543 3.159 33.742", "Ge 1.107 6.310 33.745", "Ge 4.387 8.701 35.796", "Ge -0.059 2.410 35.800", "Ge 2.167 5.554 35.801", "Ge -0.004 0.012 35.796", "Ge 2.215 3.158 35.800", "Ge 4.440 6.306 35.804", "Ge 3.329 0.017 37.856", "Ge 5.548 3.160 37.858", "Ge 1.104 6.306 37.857", "Ge 1.058 8.698 37.856", "Ge 3.278 2.409 37.857", "Ge 5.502 5.552 37.859", "Ge -0.008 0.018 39.911", "Ge 2.213 3.163 39.912", "Ge 4.437 6.305 39.912", "Ge 4.392 8.695 39.911", "Ge -0.054 2.408 39.912", "Ge 2.169 5.552 39.911", "Ge 1.058 8.695 41.965", "Ge 3.280 2.408 41.964", "Ge 5.503 5.551 41.965", "Ge 3.326 0.019 41.964", "Ge 5.547 3.162 41.965", "Ge 1.102 6.306 41.964", "Ge 4.392 8.695 44.017", "Ge -0.054 2.408 44.017", "Ge 2.169 5.551 44.017", "Ge -0.009 0.019 44.017", "Ge 2.214 3.163 44.017", "Ge 4.436 6.306 44.017", "Ge 3.325 0.020 46.069", "Ge 5.547 3.163 46.069", "Ge 1.102 6.306 46.069", "Ge 1.058 8.695 46.069", "Ge 3.280 2.408 46.069", "Ge 5.503 5.551 46.069", "Ge -0.010 0.020 48.121", "Ge 2.213 3.163 48.121", "Ge 4.436 6.306 48.121", "Ge 4.392 8.695 48.121", "Ge -0.054 2.408 48.121", "Ge 2.169 5.551 48.121", "Ge 1.057 8.695 50.172", "Ge 3.280 2.408 50.172", "Ge 5.503 5.552 50.172", "Ge 3.324 0.020 50.171", "Ge 5.547 3.163 50.172", "Ge 1.102 6.306 50.172", "Ge 4.389 8.696 52.224", "Ge -0.056 2.410 52.224", "Ge 2.167 5.553 52.224", "Ge -0.008 0.019 52.224", "Ge 2.215 3.162 52.224", "Ge 4.437 6.305 52.224", "Ge 3.331 0.015 54.285", "Ge 5.554 3.158 54.285", "Ge 1.109 6.301 54.285", "Ge 1.049 8.701 54.285", "Ge 3.271 2.414 54.285", "Ge 5.494 5.557 54.285"]}, "notes_on_the_results": {"warnings": ["In r²SCAN Be lies lower inside Ge than on any site that was found at the interface."]}, "run_times": ["r²SCAN relaxation in our DFT code, 23 runs (168 to 169 atoms): 146 to 486 s each on 16 vCPUs (AMD EPYC, Intel Xeon).", "search of the dopant's sites with the learned potential PET-MAD (168 atoms): 399 s on 16 vCPUs (Intel Xeon).", "r²SCAN single point in our DFT code, 17 runs (2 to 168 atoms): 4 to 435 s each on 16 vCPUs (AMD EPYC, Intel Xeon).", "r²SCAN single point in our DFT code, 12 runs (168 to 336 atoms): 218 to 776 s each on 32 vCPUs (AMD EPYC, Intel Xeon).", "HSE06 single point in our DFT code, 4 runs (168 atoms): 173 to 361 s each on 60 vCPUs (AMD EPYC, Intel Xeon).", "HSE06 single point in our DFT code, 2 runs (2 atoms): 7 to 10 s each on 16 vCPUs (AMD EPYC).", "HSE06 single point in our DFT code, 4 runs (168 atoms): 98 to 145 s each on 32 vCPUs (AMD EPYC).", "r²SCAN relaxation in our DFT code, 4 runs (336 atoms): 156 to 334 s each on 32 vCPUs (AMD EPYC).", "r²SCAN band edges of a bulk crystal in our DFT code, 4 runs (2 atoms): 4 to 11 s each on 16 vCPUs (AMD EPYC).", "HSE06 band edges of a bulk crystal in our DFT code, 2 runs (2 atoms): 6 to 9 s each on 16 vCPUs (AMD EPYC)."]}